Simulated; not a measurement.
{"formula": "Sr2Cu3O4Br2", "space_group": "I4/mmm", "property": "orbital make-up of the electronic states", "method": {"name": "r²SCAN+U (U = 3 eV on Cu), with Löwdin's projections of the states", "program": "our DFT code", "known_error": "In our tests on eleven compounds of Cr to Ni, VASP's U, which acts on other orbitals than our DFT code's, gave the d states 1 to 9 points more of the valence edge, in one made the lowest empty state another band's, and moved the d states' centre up by up to 0.4 eV and the anion's p down by up to 0.6 in the five where those were compared, while another choice of orbitals often changes a share by 10 to 60% of itself."}, "notes": ["Our DFT code projects the states on free atoms' orbitals, made orthogonal by Löwdin's method, and our own script averages over energy, so counts and shares are approximate.", "A shell's centre is the mean energy of the middle 80% of its filled states, over all its element's atoms, and its marks are the means around their 10% and 90% points. Its count includes its share of the bonds, so a formally empty shell has one too.", "What a shell has below the lowest energy that is counted, as in the 2s bands of N, O and F, is left out, so its count can be short.", "Energies are from the valence-band top, and states are counted down to −12 eV. A shell may have gaps between its marks, so its centre is a mean and needn't be a level. Weight in a distant band can pull a mark far out, and the centre too.", "The U lowers the filled states of the shell that it acts on and raises the empty ones, so these figures depend on its size.", "The shares of the highest filled and the lowest empty state are means over any states that are degenerate with them. Those within 0.3 eV can differ, since a flatter band nearby can outweigh that state.", "The rest of the states lies in shells that aren't named, such as most elements' outer s, or in no orbital, as between the atoms. Most metals' empty p shells aren't projected on, so their neighbours' counts and shares take in part of that weight.", "The empty d shell of Sr is projected on for the shares, and not for the counts.", "The d shell of Sr is wide enough to take in part of the neighbours' states, so its weight in the filled states can be too high.", "These states are calculated without spin–orbit coupling, which would split Br 4p.", "The remaining notes are on the crystal's structure and ground state.", "In our tests on ten oxides and oxychlorides of divalent Cu, the gap in r²SCAN with a U missed measured ones by 0.4 eV on average, and was from 1.0 too narrow to 0.4 too wide.", "r²SCAN+U can choose the wrong magnetic order, or give one to a crystal that really has none."], "caution": "The crystal's structure or ground state is in some doubt; see the notes after the results.", "structure": {"cell": {"a": 5.487, "c": 13.404}, "sites": [["Sr", "4e", 0, 0, 0.3705], ["Cu", "2a", 0, 0, 0], ["Cu", "4c", 0, 0.5, 0], ["O", "8h", 0.2512, 0.2512, 0], ["Br", "4d", 0, 0.5, 0.25]], "relaxed_in": "r²SCAN+U (U = 3 eV on Cu)", "starting_structure": "a measured one from the Crystallography Open Database"}, "values": {"filled_shells": {"Cu 3d": {"electrons_per_atom": 9.2, "centre_eV": -4.12, "lower_mark_eV": -6.1, "upper_mark_eV": -2.0}, "O 2p": {"electrons_per_atom": 5.3, "centre_eV": -3.25, "lower_mark_eV": -6.2, "upper_mark_eV": -1.2}, "Br 4p": {"electrons_per_atom": 5.7, "centre_eV": -2.89, "lower_mark_eV": -3.8, "upper_mark_eV": -2.1}}, "shares_within_0.3_eV_of_the_valence_band_top_percent": {"O 2p": 75, "Cu 3d": 20, "Sr 4d": 2, "the rest": 2}, "shares_within_0.3_eV_of_the_conduction_band_bottom_percent": {"Cu 3d": 68, "O 2p": 17, "Br 4p": 1, "Sr 4d": 1, "the rest": 14}, "shares_of_the_highest_filled_state_percent": {"O 2p": 77, "Cu 3d": 20, "Sr 4d": 1, "the rest": 2}, "shares_of_the_lowest_empty_state_percent": {"Cu 3d": 70, "O 2p": 12, "Br 4p": 1, "Sr 4d": 1, "the rest": 16}, "other_spins_edge_below_the_valence_band_top_eV": 0.61, "other_spins_edge_above_the_conduction_band_bottom_eV": 0.03, "top_and_bottom_have_opposite_spins": false}, "ground_state": {"method": "r²SCAN+U", "program": "our DFT code", "energy_above_hull_meV_per_atom": 4, "magnetic_order": "ferrimagnetic", "kind_of_order_is_decided_in_this_method": false}, "notes_on_the_results": {"notes": ["The remaining notes are on the crystal's structure and ground state.", "The magnetic order is undecided, since the lowest states are too close to rank with confidence.", "The electrons with a U may settle in several states, and this is the lowest that a search found in this cell."]}, "run_times": {"this_property": ["Our DFT code, r²SCAN+U single point with density of states, 2 runs (11 atoms, 6×6×6 k-mesh, 11×11×11 k-mesh for the density of states, spin-polarised): 42 to 52 s each on 16 vCPUs (AMD EPYC).", "Of these, the runs added for the analysis of the shells (methods run: r²SCAN+U) used 11 vCPU-minutes.", "Of these, the runs added for the analysis of the band edges (methods run: r²SCAN+U) used 14 vCPU-minutes.", "A calculation may also rest on runs that weren't added for it."]}}